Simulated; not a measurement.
{"formula": "CuInSeS", "space_group": "Cc", "property": "point defect", "of": {"defect": "Sn on In's site"}, "method": {"name": "DD-RSH-CAM supercell at one k-point, with the atoms held where r²SCAN left them after a search in PBEsol, and corrected for its size", "program": "VASP 6.6.1, with our DFT code for the band gap and the permittivities, and pydefect 0.10.1 for the correction", "known_error": "Seventeen donors' levels were 0.19 eV from measured ones on average, but the six deeper than 0.1 eV were 0.4 off and the worst 1.7."}, "notes": ["Only the nearest neighbours are listed, so longer bonds may be left out.", "The remaining notes are on the crystal's structure and ground state.", "r²SCAN puts Cu's and Ag's filled d levels too high, so such a compound's gap is typically 0.6 to 1.1 eV too narrow, and can close."], "caution": "Some of these results are doubtful; see the notes after them.", "structure": {"cell": {"a": 8.006, "b": 8.007, "c": 6.958, "beta": 125.06}, "sites": [["Cu", "4a", 0, 0.1088, 0], ["In", "4a", 0.0193, 0.3709, 0.4992], ["Se", "4a", 0.3713, 0.1419, 0.2489], ["S", "4a", 0.401, 0.3873, 0.7497]], "relaxed_in": "r²SCAN", "starting_structure": "a calculated one from the Open Quantum Materials Database"}, "values": {"host_band_gap_eV": 1.38, "stable_charges": [1, 0], "further_charges_may_be_stable": true, "transition_levels": [{"charges": "+1/0", "above_valence_band_eV": null, "below_conduction_band_eV": null}]}, "ground_state": {"method": "r²SCAN", "program": "our DFT code", "energy_above_hull_meV_per_atom": 2, "magnetic_order": "none"}, "notes_on_the_results": {"notes": ["Those differ slightly, which adds to the error of any difference between the runs, and can by itself fail a check.", "Charges from +1 to −1 were calculated, in a supercell of 48 atoms whose images lie 10.6 Å apart. There, at one mean-value k-point, away from Γ, VASP relaxed eleven defect structures with PBEsol, and then, with r²SCAN, the best at each charge that the defect held. A relaxation stops, often at its first step in the second functional, once it is predicted to gain under 4 meV more in the first or 8 meV in the second, and that gain is counted. One that runs out of steps may have up to 50 meV left. The size correction (after Kumagai and Oba) uses a static permittivity of 11.5 to 12.0 by axis, from our DFT code's perturbation theory with r²SCAN. That functional gives this crystal a direct gap of only 0.25 eV, so the permittivity is a rough one, from a coarse k-mesh that avoids the points of high symmetry.", "VASP then ran DD-RSH-CAM on three of the defect's structures and on the perfect cell, with the atoms held. Those are the states that were stable in r²SCAN or might become so, and the hybrid hasn't tested any other charge. The valence-band top is the perfect cell's highest level, moved by r²SCAN's step from its k-point to the true top, and the gap of 1.4 eV is DD-RSH-CAM's by our DFT code. DD-RSH-CAM's share of exact exchange falls from 100% at short range to 10% at long range, which is the inverse of the crystal's electronic permittivity, and is half way between at 0.4 Å. In our tests DD-RSH-CAM gives Cu₂O its measured gap, but makes those of CuCl, CuBr and CuI 0.5 to 0.8 eV too wide.", "As the Fermi level rises through the gap, the defect's charge goes from +1 to 0. (+1/0) isn't settled: at a charge of 0, not every starting structure settled in the search for a distortion that traps its electron. It isn't known whether the defect can turn negative.", "Counting from the valence-band top, the study from r²SCAN's energies, in HSE06's gap of 1.0 eV, has (+1/0) not settled.", "At a charge of +1, it has 2 S at 2.49 Å and 2 Se at 2.60 Å, where In had 2 S at 2.51 Å and 2 Se at 2.60 Å.", "These further numbers aren't settled. By DD-RSH-CAM's own states, at +1, 0 and −1, (+1/0) lies 0.05 eV inside the conduction band."]}, "run_times": {"this_property": ["Our DFT code, r²SCAN DFPT permittivity and Born charges with their ground state (8 atoms, 200 k-points, 847-point k-mesh for the density and further k-points of its own for the field's response): 1.8 min on 16 vCPUs (AMD EPYC).", "Our DFT code, RPA@r²SCAN dielectric matrix at one q-point with its ground state (8 atoms, 4 k-points, 762 empty bands, 150 eV screening cutoff): 23 s on 16 vCPUs (Intel Xeon).", "Our DFT code, DD-RSH-CAM single point (8 atoms, 75 k-points): 2.2 min on 16 vCPUs (AMD EPYC).", "Our DFT code, DD-RSH-CAM's screened stand-in single point with band energies (8 atoms, 75 k-points, bands at 1 k-point): 1.9 min on 16 vCPUs (Intel Xeon).", "Our DFT code, r²SCAN single point (8 atoms, 60 k-points): 11 s on 4 vCPUs (AMD EPYC).", "Our DFT code, HSE06 single point with band energies (8 atoms, 75 k-points, bands at 1 k-point): 77 s on 16 vCPUs (AMD EPYC).", "Our DFT code, r²SCAN single point with band energies (8 atoms, 5×5×5 k-mesh, bands at 4 k-points): 16 s on 4 vCPUs (AMD EPYC).", "Our DFT code, r²SCAN DFPT permittivity and Born charges with their ground state (8 atoms, 48 k-points): 2.9 min on 16 vCPUs (AMD EPYC).", "Our DFT code, r²SCAN DFPT Γ-point phonons with their ground state (8 atoms, 48 k-points): 13 min on 16 vCPUs (AMD EPYC).", "pydefect, finite-size charge corrections, 12 runs: 2 s each on 4 vCPUs (AMD EPYC), summing to 24 s.", "Its runs, timed or not, include those on the perfect crystal, and the semilocal search for the defect's structures."]}}